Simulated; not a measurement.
{"formula": "SrLaGa3O7", "space_group": "Cmm2", "property": "band gap under pressure", "method": {"name": "r²SCAN, from cells of slightly less and more volume with the shape and atoms relaxed, at 0 K", "program": "dft", "known_error": "In our tests of r²SCAN on nine mostly stiff crystals without moments, the gap's dE/d ln V was on average 1.0 eV from the measured one and its dE/dP 7 meV per GPa, though a soft crystal's error per GPa can be many times that."}, "notes": ["The remaining notes are on the crystal's structure and ground state.", "The gap in r²SCAN is typically 20 to 30% too narrow, by our tests."], "structure": {"cell": {"a": 11.395, "b": 11.372, "c": 5.336}, "sites": [["Sr", "4e", 0, 0.1616, 0], ["La", "4d", 0.3364, 0, 0.0173], ["Ga", "4c", 0.25, 0.25, 0.51], ["Ga", "4d", 0.144, 0, 0.4751], ["Ga", "4e", 0, 0.3565, 0.5426], ["O", "2a", 0, 0, 0.3273], ["O", "2b", 0, 0.5, 0.7067], ["O", "4d", 0.1485, 0, 0.8119], ["O", "4e", 0, 0.3683, 0.205], ["O", "8f", 0.1264, 0.2918, 0.7114], ["O", "8f", 0.2158, 0.1241, 0.305]], "relaxed_in": "r²SCAN", "starting_structure": "a calculated one from the Alexandria database"}, "values": {"gap_slope_with_pressure_meV_per_GPa": 20.9, "gap_slope_with_log_volume_eV": -2.24, "least_direct_gap_slope_with_log_volume_eV": -2.24, "hydrostatic_bulk_modulus_GPa": 107}, "ground_state": {"method": "r²SCAN", "program": "dft", "energy_above_hull_meV_per_atom": 0, "band_gap_eV": 3.98, "magnetic_order": "none"}, "notes_on_the_results": {"notes": ["With 2% less and more volume (steps of 0.02 in ln V), and the shape and atoms relaxed, the pressure changes by +2.24 and −2.05 GPa, which is a bulk modulus of 107 GPa. Each 1% of volume changes a by 0.26%, b by 0.37% and c by 0.36%.", "The r²SCAN gap changes by +43 meV when squeezed and by −47 meV when stretched, so dE/d ln V is −2.24 eV and dE/dP is 20.9 meV per GPa.", "The gap stays direct, so the least direct gap has nearly the same slope."]}, "run_times": {"this_property": ["r²SCAN relaxation in a fixed cell, 6 runs (24 atoms, 128 k-points): from 26 s (2 steps) to 41 s (5 steps) on 16 vCPUs (AMD EPYC), summing to 3.3 min.", "r²SCAN single point with band energies, 2 runs (24 atoms, 24 k-points, bands at 38 k-points): 11 to 13 s each on 16 vCPUs (AMD EPYC).", "r²SCAN single point with band energies (24 atoms, 24 k-points, bands at 21 k-points): 31 s on 4 vCPUs (AMD EPYC).", "Together these used 61 vCPU-minutes."]}}